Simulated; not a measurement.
{"property": "formation energy and charge levels of a defect in a 2D semiconductor or insulator", "host": "monolayer MoTe₂ (2H)", "formula": "MoTe2", "defect": "O on a site of Te beside O on a site of Te in the same plane of atoms", "symbol": "O_Te–O_Te", "series": ["Atoms on a site of Te, beside another of the same in the same plane of atoms, in monolayer MoTe₂, with what is put in changing", "Monolayers with O on the site of an anion beside O on the site of an anion in the same plane of atoms, with the host changing"], "method": "Plane-wave PAW DFT in our DFT code, on a free-standing monolayer that repeats only in its plane, with no symmetry and no vibrations. r²SCAN+rVV10 made 73 rough relaxations in a cell of 36 sites at one k-point, from different sites, remade bonds, random moves and net spins, and from the lowest neutral shapes among 120 relaxations in the learned potential PET-MAD and in another. r²SCAN+rVV10 relaxed the lowest few at each charge in the main cell of 108 sites at Γ, and HSE06, which has no dispersion here, relaxed the lowest few of those, and each charge's shape at the next. r²SCAN+rVV10 also tried HSE06's lowest. rev-vdW-DF2 relaxed only r²SCAN+rVV10's lowest, or failing that HSE06's. Each of these three functionals has its own lattice, which is held. Forces were brought under 0.025 eV/Å. The charges from −2 to +2 were tried. The screened hybrid is a single point on HSE06's structure. It is r²SCAN with a share of exact exchange that follows the sheet's calculated screening, from 5% at short range to 100% at long range. Spin–orbit coupling is only in the values that name it, which are single points with any moment along the normal. Each listed charge's lowest state in the main cell was tested by our DFT code's search for lower electronic states. A charged cell is corrected to a lone defect by our own form of the dielectric-slab correction (after Komsa and others, Phys. Rev. X 4, 031044), with r²SCAN+rVV10's static polarisabilities and the far atoms' potentials.", "lab_check_and_known_error": "This kind missed its lab check for levels, sites and ionisation energies, and passed it for the type of doping. The levels were measured by tunnelling in Mo and W dichalcogenides on substrates, while these sheets are free, and are themselves uncertain by 0.1 to 0.35 eV. With spin–orbit shifts added, HSE06's one-electron levels missed 21 measured depths by 0.30 eV on average (14% of the gap, against a mark of 10%), mostly by being shallower, and ordered 87% of clearly different pairs rightly. Its charge transition levels missed 12 by 0.29 eV (15%), the screened hybrid's by 0.27 (14%), and both ordered only 55% rightly. HSE06 had the measured type of doping in 24 of 26 cases, and the site, shape or spin in 10 of 14, some of them measured on thicker crystals, and two hosts' ionisation energies missed by 3% on average. Before doubtful measurements were set aside those were 25 of 29, 10 of 15 and, for three hosts, 6%. No formation energy was checked against a measurement. In r²SCAN+rVV10, and mostly in Mo and W dichalcogenides, a cell about twice as large moved formation energies and levels by 0.02 eV on average (under 1% of the mean energy or gap), though a shallow carrier's can move by 0.2. In that functional VASP repeated 49 formation energies to 0.02 eV on average (0.7% of their mean size), and 99 levels to under 0.01 eV (0.3% of the gap). In 59 cases from across this kind, a search with three times the starts found an HSE06 state that was over 0.1 eV lower (4% of a typical gap) at 10 of 195 charges, by up to 0.85 eV, though at none in a Mo or W dichalcogenide.", "definitions": "A defect counts as named while its guests stay near their sites and no other atom leaves its own by most of a bond. Other defects of the same atoms, such as swaps, weren't searched in full. Charge transition levels are thermodynamic, between the lowest shapes and spins found at each charge, and include the weakly screened energy of charging a sheet in vacuum. Of the band gaps, only the screened hybrid's and G₀W₀'s have that energy too, so a level just beyond another method's edge (a negative depth) can be inside a free sheet's gap. The screened hybrid's depths can be a few tenths of an eV too large, as its gap is mostly wider than G₀W₀'s and lacks spin–orbit coupling. A substrate or a dielectric would narrow the gap, and make donors and acceptors shallower. A carrier spreads over the cell if its mean weight on the outer half of the atoms is over 60% of that on all. A charge that is only such a carrier isn't counted, and a method that doesn't hold a charge has no value for its levels. A defect that is positive at mid-gap acts as a donor, and one that is negative as an acceptor, while a neutral one may still be a deep trap. There two charges are given where a level lies within 0.1 eV, and a neutral defect's spread carrier counts as given up. The screening length is 2π times the in-plane polarisability. One-electron levels are Kohn–Sham eigenvalues above that method's valence band, aligned by the far atoms with no charge correction. They're among the ten bands on either side of the last filled one, less those that spread over the cell. Without spin or spin–orbit coupling each holds two electrons. HSE06's solid reservoirs have r²SCAN+rVV10's cells, which are scaled to its own minimum unless they hold layers, chains or molecules. In a limit that is rich in one of the host's elements, the monolayer sets the other's, and no further compound is considered. A method in which the monolayer is unstable against its elements has no such limits. Heights count from the bent sheet, and nearest atoms are in Å from the defect's middle, with z along the normal. Moments are Hirshfeld's. A small v is a vacancy.", "notes": ["O_Te–O_Te(-1) has opposed moments in HSE06, which favours them, so it may be a broken-symmetry stand-in for the true spin state. Its largest moment is 0.9 μB there, and 0.8 in r²SCAN+rVV10.", "O_Te–O_Te(-2) has another spin within 0.05 eV in HSE06, so its spin is undecided.", "O_Te–O_Te(-2) has opposed moments in HSE06, which favours them, so it may be a broken-symmetry stand-in for the true spin state. Its largest moment is 0.9 μB there, and 0.8 in r²SCAN+rVV10.", "At the charge +2, HSE06 didn't hold a further hole at the defect.", "In the screened hybrid the charge +1 is stable over less than 0.15 eV, which is within the method's error."], "host_values": {"lattice_constants_Å": {"HSE06": [3.512], "r²SCAN+rVV10": [3.54], "rev-vdW-DF2": [3.538]}, "bonds_in_HSE06_Å": {"Mo–Te": [2.7]}, "band_gap_eV": {"HSE06": 1.57, "screened hybrid": 1.9, "r²SCAN+rVV10": 1.17, "rev-vdW-DF2": 1.11, "r²SCAN+rVV10 with spin–orbit coupling": 1.04, "G₀W₀ from r²SCAN, on HSE06's structure": 1.67}, "valence_band_from_the_vacuum_eV": {"HSE06": -5.22, "screened hybrid": -5.4, "r²SCAN+rVV10": -5.08, "rev-vdW-DF2": -5.08, "r²SCAN+rVV10 with spin–orbit coupling": -4.95}, "static_screening_length_in_r²SCAN+rVV10_Å": 67.6, "carriers_trapped_by_the_perfect_sheet": {"about": "In the same cells and methods, the sheet with no defect was searched for a pair of holes or of electrons that traps itself, from joined atoms and broken bonds, and in HSE06 for a single carrier, from a few distortions. A positive depth means that they are lower trapped than in the band, and a negative one that the state is metastable. No barrier to trapping was calculated, and none of this was checked against a measurement.", "states": [{"carriers": "an electron", "structure_in_HSE06": "No bond is made or broken. The largest moment is 0.78 μB, on Mo.", "transition": "(0/-1)", "below_the_conduction_band_eV": {"HSE06": -0.06, "screened hybrid": 0.02}}, {"carriers": "two electrons", "structure_in_HSE06": "No bond is made or broken. The largest moment is 0.80 μB, on Mo.", "transition": "(0/-2)", "below_the_conduction_band_eV": {"HSE06": -0.33, "screened hybrid": -0.24}}]}, "formation_energy_eV_per_formula_unit": {"HSE06": -1.0, "r²SCAN+rVV10": -0.66, "rev-vdW-DF2": -0.53}}, "formation_energy_when_neutral_eV": {"from O₂ gas and solid Te (P3_121)": {"HSE06": -2.65, "r²SCAN+rVV10": -3.55, "rev-vdW-DF2": -3.77}, "on the two limits": "They are lower bounds, since a guest's own compounds with the host's elements may form first, which can raise them by several eV.", "Mo-rich, with O from O₂ gas": {"HSE06": -3.65, "r²SCAN+rVV10": -4.21, "rev-vdW-DF2": -4.3}, "Te-rich, with O from O₂ gas": {"HSE06": -2.65, "r²SCAN+rVV10": -3.55, "rev-vdW-DF2": -3.77}}, "energy_to_part_it_into_its_two_neutral_defects_eV": {"HSE06": -0.15, "r²SCAN+rVV10": -0.15, "rev-vdW-DF2": -0.13}, "charge_with_the_Fermi_level_at_mid_gap": {"HSE06": "0", "screened hybrid": "0", "r²SCAN+rVV10": "0", "rev-vdW-DF2": "0"}, "charges_stable_within_the_gap": {"HSE06": [0, -1], "screened hybrid": [1, 0, -1]}, "charge_transition_levels": [{"transition": "(+1/0)", "from_the_vacuum_eV": {"HSE06": -5.36, "screened hybrid": -5.35, "r²SCAN+rVV10": -5.34}, "above_the_valence_band_eV": {"HSE06": -0.15, "screened hybrid": 0.05, "r²SCAN+rVV10": -0.26}, "below_the_conduction_band_eV": {"HSE06": 1.72, "screened hybrid": 1.85, "r²SCAN+rVV10": 1.43}}, {"transition": "(0/-1)", "from_the_vacuum_eV": {"HSE06": -3.87, "screened hybrid": -3.76, "r²SCAN+rVV10": -3.83, "r²SCAN+rVV10 with spin–orbit coupling": -3.81}, "above_the_valence_band_eV": {"HSE06": 1.34, "screened hybrid": 1.64, "r²SCAN+rVV10": 1.25, "r²SCAN+rVV10 with spin–orbit coupling": 1.14}, "below_the_conduction_band_eV": {"HSE06": 0.23, "screened hybrid": 0.27, "r²SCAN+rVV10": -0.08, "r²SCAN+rVV10 with spin–orbit coupling": -0.1}}, {"transition": "(-1/-2)", "from_the_vacuum_eV": {"HSE06": -3.32, "screened hybrid": -3.22, "r²SCAN+rVV10": -3.28, "r²SCAN+rVV10 with spin–orbit coupling": -3.26}, "above_the_valence_band_eV": {"HSE06": 1.89, "screened hybrid": 2.18, "r²SCAN+rVV10": 1.8, "r²SCAN+rVV10 with spin–orbit coupling": 1.68}, "below_the_conduction_band_eV": {"HSE06": -0.32, "screened hybrid": -0.28, "r²SCAN+rVV10": -0.63, "r²SCAN+rVV10 with spin–orbit coupling": -0.65}, "notes_on_the_results": {"caution": ["In HSE06 and the screened hybrid the perfect sheet's own level for trapped electrons is deeper than this one or within 0.2 eV of it, so in this step the defect holds them little better, if at all."]}}], "agreement_of_the_methods": "HSE06, r²SCAN+rVV10 and rev-vdW-DF2 agree on the sign of the formation energy from the elements, and span 1.12 eV, or 30% of the largest. HSE06, screened hybrid, r²SCAN+rVV10 and rev-vdW-DF2 agree on its charge at mid-gap. From the vacuum, the 3 functionals' (+1/0) levels span 0.02 eV, or 1% of HSE06's gap. From the vacuum, the 3 functionals' (0/-1) levels span 0.11 eV, or 7% of HSE06's gap. From the vacuum, the 3 functionals' (-1/-2) levels span 0.10 eV, or 6% of HSE06's gap.", "states": [{"charge": 1, "method": "HSE06", "net_spin_μB": 1, "structure": "One O lies 0.96 Å inwards and 0.13 Å sideways from a site of Te, with 3 Mo at 2.04 (×2) and 2.07 Å. One O lies 0.96 Å inwards and 0.12 Å sideways from a site of Te, with 3 Mo at 2.02, 2.04 and 2.07 Å. The two sites are 3.51 Å apart, in one plane of atoms. Of the host's atoms, these have drawn together: Mo–Mo from 3.51 to 3.09 Å, Mo–Mo from 3.51 to 3.10 Å, Mo–Mo from 3.51 to 3.14 Å and Mo–Mo from 3.51 to 3.15 Å. The sheet bends by 0.2 Å across the cell. The O and the other O are 3.25 Å apart.", "largest_moments_μB": ["Mo 0.37", "Mo 0.27", "Mo 0.27", "Mo -0.12", "Mo 0.12", "Te 0.09", "Mo -0.08"], "Bader_charges_e": ["O -1.13", "O -1.13"], "one_electron_levels_in_the_gap_eV": {"HSE06": ["1.25: up, empty, 79% on Mo, 17% on Te", "0.39: down, empty, 59% on Mo, 30% on Te, 11% on O"]}, "charge_correction_eV": 0.63, "nearest_atoms": ["O 0.81 -1.41 0.68", "O -0.81 1.41 0.67", "Mo -0.65 -0.37 -0.26", "Mo 0.72 2.41 -0.24", "Mo 2.44 -0.58 -0.23", "Mo 0.86 -3.30 -0.17", "Mo -2.43 2.38 -0.18", "Te 0.88 -1.50 -2.25", "Te -0.86 1.51 -2.26", "Te 2.42 1.40 1.63", "Te -2.40 -1.39 1.62", "Te 4.22 -1.47 1.66", "Te 0.84 4.39 1.66", "Te -4.21 1.53 1.71", "Te -0.79 -4.42 1.71", "Te -2.55 4.42 1.66", "Te 2.56 -4.43 1.66", "Mo -4.32 -0.48 -0.07", "Mo -2.58 -3.51 -0.06"]}, {"charge": 0, "method": "HSE06", "net_spin_μB": 0, "structure": "One O lies 0.93 Å inwards and 0.14 Å sideways from a site of Te, with 3 Mo at 2.02, 2.07 and 2.09 Å. One O lies 0.93 Å inwards and 0.14 Å sideways from a site of Te, with 3 Mo at 2.02, 2.07 and 2.09 Å. The two sites are 3.52 Å apart, in one plane of atoms. Of the host's atoms, these have drawn together: Mo–Mo from 3.51 to 3.11 Å (×2) and Mo–Mo from 3.51 to 3.13 Å (×2). The sheet bends by 0.2 Å across the cell. The O and the other O are 3.23 Å apart.", "Bader_charges_e": ["O -1.13", "O -1.13"], "one_electron_levels_in_the_gap_eV": {"HSE06": [], "r²SCAN+rVV10 with spin–orbit coupling": []}, "nearest_atoms": ["O 0.81 -1.40 0.69", "O -0.81 1.40 0.69", "Mo 2.41 -0.59 -0.23", "Mo 0.70 2.39 -0.23", "Mo 0.84 -3.27 -0.19", "Mo -2.42 2.37 -0.19", "Mo -0.71 -0.41 -0.34", "Te 0.86 -1.51 -2.27", "Te -0.88 1.50 -2.27", "Te -2.37 -1.37 1.61", "Te 2.41 1.39 1.62", "Te 4.21 -1.46 1.66", "Te 0.84 4.38 1.66", "Te -2.55 4.40 1.66", "Te 2.54 -4.41 1.66", "Te -0.79 -4.40 1.69", "Te -4.21 1.52 1.69", "Mo -2.57 -3.49 -0.10", "Mo -4.30 -0.48 -0.10"]}, {"charge": -1, "method": "HSE06", "net_spin_μB": 1, "structure": "One O lies 0.90 Å inwards and 0.26 Å sideways from a site of Te, with 3 Mo at 2.02 and 2.06 (×2) Å. One O lies 0.93 Å inwards and 0.09 Å sideways from a site of Te, with 3 Mo at 2.02, 2.06 and 2.08 Å. The two sites are 3.51 Å apart, in one plane of atoms. Of the host's atoms, these have drawn together: Mo–Mo from 3.51 to 3.05 Å, Mo–Mo from 3.51 to 3.11 Å, Mo–Mo from 3.51 to 3.12 Å and Mo–Mo from 3.51 to 3.13 Å. The sheet bends by 0.2 Å across the cell. The O and the other O are 3.18 Å apart.", "largest_moments_μB": ["Mo 0.93", "Mo 0.77", "Mo -0.56", "Mo -0.12", "Mo -0.12", "Mo 0.07", "Mo -0.07"], "Bader_charges_e": ["O -1.13", "O -1.13"], "one_electron_levels_in_the_gap_eV": {"HSE06": ["0.50: up, filled, 73% on Mo, 25% on Te"], "r²SCAN+rVV10 with spin–orbit coupling": ["0.64: filled"]}, "charge_correction_eV": 0.64, "nearest_atoms": ["O 0.81 -1.37 0.70", "O -0.81 1.37 0.68", "Mo 2.42 -0.62 -0.25", "Mo 0.70 2.34 -0.25", "Mo 0.82 -3.21 -0.20", "Mo -2.41 2.31 -0.20", "Mo -0.70 -0.43 -0.36", "Te -0.88 1.46 -2.29", "Te 0.87 -1.53 -2.30", "Te -2.35 -1.44 1.59", "Te 2.42 1.34 1.61", "Te 4.18 -1.55 1.64", "Te -4.20 1.43 1.67", "Te 2.50 -4.54 1.60", "Te -2.54 4.32 1.66", "Te 0.84 4.31 1.65", "Te -0.78 -4.52 1.64", "Mo -4.29 -0.56 -0.11", "Mo -2.58 -3.56 -0.10", "Mo -0.85 5.46 -0.10"]}, {"charge": -2, "method": "HSE06", "net_spin_μB": 2, "structure": "One O lies 0.90 Å inwards and 0.22 Å sideways from a site of Te, with 3 Mo at 2.02, 2.05 and 2.07 Å. One O lies 0.90 Å inwards and 0.22 Å sideways from a site of Te, with 3 Mo at 2.02, 2.05 and 2.07 Å. The two sites are 3.51 Å apart, in one plane of atoms. Of the host's atoms, these have drawn together: Mo–Mo from 3.51 to 3.05 Å, Mo–Mo from 3.51 to 3.06 Å, Mo–Mo from 3.51 to 3.11 Å (×2) and Mo–Mo from 3.51 to 3.15 Å (×2). The sheet bends by 0.2 Å across the cell. The O and the other O are 3.09 Å apart.", "largest_moments_μB": ["Mo 0.92", "Mo 0.92", "Mo 0.77", "Mo 0.77", "Mo -0.56", "Mo -0.55", "Mo -0.22"], "Bader_charges_e": ["O -1.12", "O -1.12"], "one_electron_levels_in_the_gap_eV": {"HSE06": ["0.51: up, filled, 71% on Mo, 27% on Te", "0.56: up, filled, 75% on Mo, 23% on Te", "0.11: down, filled, 67% on Mo, 32% on Te"], "r²SCAN+rVV10 with spin–orbit coupling": ["0.04: filled", "0.64: filled", "0.71: filled"]}, "charge_correction_eV": 2.56, "nearest_atoms": ["O 0.77 -1.34 0.70", "O -0.77 1.34 0.70", "Mo 0.68 2.35 -0.26", "Mo 2.38 -0.59 -0.27", "Mo -2.37 2.26 -0.21", "Mo 0.77 -3.18 -0.21", "Mo -0.72 -0.42 -0.38", "Te 0.83 -1.52 -2.32", "Te -0.90 1.48 -2.32", "Te -2.40 -1.39 1.57", "Te 2.38 1.38 1.59", "Te 4.13 -1.51 1.64", "Te 0.76 4.33 1.64", "Te -0.85 -4.47 1.63", "Te -4.30 1.50 1.64", "Te -2.67 4.35 1.61", "Te 2.43 -4.48 1.61", "Mo -2.65 -3.51 -0.11", "Mo -4.37 -0.53 -0.11"], "next_states_found": [{"higher_by_eV": {"HSE06": 0.0}, "net_spin_μB": 0, "structure": "One O lies 0.90 Å inwards and 0.23 Å sideways from a site of Te, with 3 Mo at 2.01, 2.05 and 2.07 Å. One O lies 0.90 Å inwards and 0.22 Å sideways from a site of Te, with 3 Mo at 2.01, 2.05 and 2.07 Å. The two sites are 3.51 Å apart, in one plane of atoms. Of the host's atoms, these have drawn together: Mo–Mo from 3.51 to 3.05 Å (×2), Mo–Mo from 3.51 to 3.11 Å (×2), Mo–Mo from 3.51 to 3.14 Å and Mo–Mo from 3.51 to 3.15 Å. The sheet bends by 0.2 Å across the cell. The O and the other O are 3.09 Å apart. Its moments are opposed (a broken-symmetry state), so this isn't a true gap between multiplets."}, {"higher_by_eV": {"HSE06": 0.15}, "net_spin_μB": 2, "structure": "One O lies 0.90 Å inwards and 0.36 Å sideways from a site of Te, with 3 Mo at 2.01 and 2.05 (×2) Å. One O lies 0.94 Å inwards from a site of Te, with 3 Mo at 2.02, 2.05 and 2.08 Å. The two sites are 3.51 Å apart, in one plane of atoms. Of the host's atoms, these have drawn together: Mo–Mo from 3.51 to 3.05 Å, Mo–Mo from 3.51 to 3.09 Å, Mo–Mo from 3.51 to 3.11 Å, Mo–Mo from 3.51 to 3.12 Å and Mo–Mo from 3.51 to 3.14 Å. The sheet bends by 0.2 Å across the cell. The O and the other O are 3.12 Å apart. Its moments are opposed (a broken-symmetry state), so this isn't a true gap between multiplets."}]}], "lowest_neutral_shapes_of_the_search": [{"method": "r²SCAN+rVV10, roughly, in the small cell", "above_the_lowest_eV": 0.0, "net_spin_μB": 0, "structure": "One O lies 0.89 Å inwards and 0.12 Å sideways from a site of Te, with 3 Mo at 2.04, 2.08 and 2.12 Å. One O lies 0.89 Å inwards and 0.11 Å sideways from a site of Te, with 3 Mo at 2.04, 2.08 and 2.12 Å. The two sites are 3.54 Å apart, in one plane of atoms. Of the host's atoms, these have drawn together: Mo–Mo from 3.54 to 3.14 Å (×2) and Mo–Mo from 3.54 to 3.17 Å (×2). The O and the other O are 3.31 Å apart."}, {"method": "r²SCAN+rVV10, roughly, in the small cell", "above_the_lowest_eV": 2.11, "net_spin_μB": 0, "structure": "One Mo lies 0.27 Å from the sheet's middle plane, with 1 O at 2.13 Å, 3 Mo at 2.62, 2.68 and 3.50 Å and 6 Te at 2.71 (×2), 2.73, 2.85, 2.92 and 3.32 Å. One O lies 0.99 Å inwards and 0.48 Å sideways from a site of Te, with 3 Mo at 1.96 and 2.12 (×2) Å. One O lies 0.85 Å inwards and 0.12 Å sideways from a site of Te, with 3 Mo at 2.04 (×2) and 2.08 Å. A site of Mo is empty, and around it Te–Te is 3.41, 3.47, 3.53, 3.58, 3.63 and 3.98 Å, against 3.54 and 3.59 Å in the perfect sheet. Of the host's atoms, these have drawn together: Mo–Mo from 3.54 to 2.98 Å, Mo–Mo from 3.54 to 3.09 Å, Mo–Mo from 3.54 to 3.16 Å and Mo–Mo from 3.54 to 3.19 Å. The sheet bends by 0.2 Å across the cell. The O and the other O are 3.16 Å apart."}, {"method": "r²SCAN+rVV10, roughly, in the small cell", "above_the_lowest_eV": 2.26, "net_spin_μB": 0, "structure": "One Mo lies 0.22 Å from the sheet's middle plane, with 1 O at 2.09 Å, 3 Mo at 2.54, 2.70 and 3.52 Å and 5 Te at 2.71 (×2), 2.73, 2.85 and 2.98 Å. One O lies 0.95 Å inwards and 0.27 Å sideways from a site of Te, with 3 Mo at 2.00 and 2.09 (×2) Å. One O lies 0.75 Å inwards and 0.42 Å sideways from a site of Te, with 2 Mo at 1.92 and 1.97 Å. A site of Mo is empty, and around it Te–Te is 3.45, 3.59 (×2) and 3.97 Å, against 3.54 and 3.59 Å in the perfect sheet. Of the host's atoms, these have drawn together: Mo–Mo from 3.54 to 3.09 Å and Mo–Mo from 3.54 to 3.17 Å. The O and the other O are 4.21 Å apart."}], "run_times": ["r²SCAN+rVV10 single point in our DFT code (36 atoms): 14 s on 4 vCPUs (AMD EPYC).", "r²SCAN+rVV10 rough relaxations of the search, up to eight in turn, in our DFT code, 17 runs (36 atoms): 63 to 1,405 s each on 4 vCPUs (AMD EPYC 9755).", "relaxations with a learned potential, and not DFT (36 atoms): 3 s on one shared H100.", "relaxations with the learned potential PET-MAD, and not DFT (36 atoms): 130 s on 16 vCPUs (Intel Xeon).", "r²SCAN+rVV10 single point in our DFT code, 6 runs (108 atoms): 46 to 304 s each on 16 vCPUs (AMD EPYC, AMD EPYC 9755, Intel Xeon 6975P-C).", "r²SCAN+rVV10 relaxation in our DFT code, 9 runs (108 atoms): 150 to 1,588 s each on 16 vCPUs (AMD EPYC 9755, Intel Xeon 6975P-C).", "HSE06 single point in our DFT code (108 atoms): 408 s on 16 vCPUs (AMD EPYC).", "HSE06 relaxation in our DFT code, 11 runs (108 atoms): 16 to 82 s each on one H100.", "HSE06 search for a lower electronic state in our DFT code, 5 runs (108 atoms): 86 to 236 s each on one H100.", "r²SCAN+rVV10 search for a lower electronic state in our DFT code, 4 runs (108 atoms): 890 to 1,212 s each on 16 vCPUs (AMD EPYC 9755, Intel Xeon 6975P-C).", "screened hybrid single point in our DFT code (108 atoms): 43 s on one H200.", "screened hybrid single point with a search for a lower electronic state in our DFT code, 4 runs (108 atoms): 60 to 206 s each on one H100.", "rev-vdW-DF2 single point in our DFT code (108 atoms): 52 s on 16 vCPUs (AMD EPYC).", "rev-vdW-DF2 relaxation with a search for a lower electronic state in our DFT code, 4 runs (108 atoms): 165 to 938 s each on 16 vCPUs (AMD EPYC 9755).", "r²SCAN+rVV10 spin–orbit single point in our DFT code (108 atoms): 17 s on one H100.", "r²SCAN+rVV10 spin–orbit single point with a search for a lower electronic state in our DFT code, 4 runs (108 atoms): 33 to 115 s each on one H100."]}